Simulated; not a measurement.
{"formula": "SrThV2O8", "space_group": "I-4m2", "property": "relaxed structure and formation energy", "method": {"name": "r²SCAN", "program": "our DFT code", "known_error": "On oxides and halides in our tests, it missed measured formation enthalpies by 0.07 eV per atom and volumes by 1% on average. Its competing phases and elements may have used any of our builds. Put on one zero, their energies agreed within 0.13 meV per atom in nine of ten, but about one magnetic run in fifty ended in another state."}, "notes": ["A learned potential took the relaxation's first steps, and DFT finished it. No distortion of lower symmetry was looked for, except any that an order of spins or orbitals brings, so the crystal may be unstable against one.", "The values with spin–orbit coupling rest on a further run, with no atom moved. All the others leave it out. In our tests on ThN and ThTe, the coupling raised the formation energy by 0.01 eV per atom in our DFT code, but by 0.06 and 0.03 in VASP.", "The hull is built from a list of measured and predicted phases of these elements, in the same method. Most of those were relaxed by a learned potential and then loosely by DFT, which in a few left the potential's cell as it was.", "In our tests the cohesive energies of 22 transition metals missed by 0.4 eV per atom on average, and a compound carries its elements' errors in proportion.", "In our tests the cohesive energies of Th to Cm missed by up to 1 eV per atom.", "A label such as V1 counts that element's sites, in the structure's order.", "The formation energy is relative to fcc Sr (ferromagnetic in r²SCAN, unlike the real metal; the moments lower that metal by about 8 meV per Sr atom), fcc Th, bcc V and O₂ molecules.", "Our list of phases has no other structure of this formula, so none was compared.", "Thorium has no stable isotope, so this crystal is radioactive.", "In our tests on thirteen oxides of pentavalent V, the gap in r²SCAN was from 13% narrower than the measured one to 30% wider, and more often wider."], "structure": {"cell": {"a": 7.413, "c": 6.484}, "sites": [["Sr", "2a", 0, 0, 0], ["Th", "2c", 0, 0.5, 0.25], ["V", "2b", 0, 0, 0.5], ["V", "2d", 0, 0.5, 0.75], ["O", "8i", 0.1845, 0, 0.6593], ["O", "8i", 0.3277, 0, 0.0749]], "relaxed_in": "r²SCAN", "before_relaxation": {"source": "a guess, made by putting other elements into another crystal's structure, and relaxing or resizing it with learned potentials", "space_group": "I-4m2", "cell": {"a": 7.429, "c": 6.491}, "sites": [["Sr", "2a", 0, 0, 0], ["Th", "2c", 0, 0.5, 0.25], ["V", "2b", 0, 0, 0.5], ["V", "2d", 0, 0.5, 0.75], ["O", "8i", 0.1852, 0, 0.6597], ["O", "8i", 0.3273, 0, 0.0739]]}}, "values": {"formation_energy_eV_per_atom": -3.227, "energy_above_hull_meV_per_atom": 0, "cohesive_energy_eV_per_atom": 6.54, "band_gap_eV": 3.45, "gap_is_direct": true, "least_direct_gap_eV": 3.45, "density_g_per_cm3": 5.12, "volume_Å3_per_atom": 14.85, "magnetic_order": "none", "formation_energy_with_spin_orbit_eV_per_atom": -3.227, "band_gap_with_spin_orbit_eV": 3.46, "least_direct_gap_with_spin_orbit_eV": 3.46, "dimensions_of_bonding": 3, "is_polar": false, "nearest_neighbours_Å": {"V–O": 1.71, "Th–O": 2.41, "Sr–O": 2.48}, "neighbours": {"Sr": "8 O (4 at 2.48 and 4 at 2.60 Å)", "Th": "8 O (4 at 2.41 and 4 at 2.46 Å) [distorted ThO₈ triangular dodecahedron]", "V1": "4 O at 1.71 Å [VO₄ tetrahedron]", "V2": "4 O at 1.71 Å [VO₄ tetrahedron, angles 97 to 116°]", "O1": "1 V at 1.71 Å, 1 Th at 2.41 Å and 1 Sr at 2.60 Å", "O2": "1 V at 1.71 Å, 1 Th at 2.46 Å and 1 Sr at 2.48 Å"}, "shortest_distances_of_other_pairs_Å": {"Sr–V": 3.24, "Th–V": 3.24}, "lowest_mixture_of_other_formulas": [{"formula": "Sr2V2O7", "space_group": "P-1", "share_of_atoms": 0.458, "formation_energy_eV_per_atom": -3.033, "structure_is_from": "the Materials Project"}, {"formula": "ThV2O7", "space_group": "Pnma", "share_of_atoms": 0.417, "formation_energy_eV_per_atom": -3.035, "structure_is_from": "the Materials Project"}, {"formula": "ThO2", "space_group": "Fm-3m", "share_of_atoms": 0.125, "formation_energy_eV_per_atom": -4.194, "structure_is_from": "the Materials Project"}], "energy_above_that_mixture_meV_per_atom": -48}, "notes_on_the_results": {"notes": ["Through its 8 O, Sr shares edges with 4 Th and 2 V, and corners with 4 V. Through its 8 O, Th shares edges with 4 Sr and 2 V, and corners with 4 V. Through its 4 O, V1 shares edges with 2 Sr, and corners with 4 Th. Through its 4 O, V2 shares edges with 2 Th, and corners with 4 Sr.", "The relaxed crystal is itself among the listed phases, one built by analogy with a form of CaCeV₂O₈.", "No moments survive from a start with parallel spins.", "The band gap is direct, at Γ."]}, "run_times": {"relaxation_and_ground_state": ["The learned potential PET-OMat, first guess at the structure, which DFT may not use (12 atoms): 10 s on 4 vCPUs (AMD EPYC).", "Our DFT code, r²SCAN single point, 3 runs (12 atoms): from 8 s (32 k-points) to 23 s (45 k-points, spin-polarised) on 4 vCPUs (Intel Xeon), summing to 45 s.", "Our DFT code, r²SCAN relaxation (12 atoms, 45 k-points, 6 steps): 20 s on 4 vCPUs (Intel Xeon).", "Our DFT code, r²SCAN single point with band energies, 2 runs (12 atoms, 45 k-points): 15 s (bands at 27 k-points) and 21 s (bands at 60 k-points) on 4 vCPUs (Intel Xeon).", "Our DFT code, r²SCAN+SOC single point with band energies (12 atoms, 32 k-points, bands at 8 k-points): 23 s on 4 vCPUs (Intel Xeon).", "Together these used 8.9 vCPU-minutes."]}}